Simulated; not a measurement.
{"formula": "Tl4MoF7", "space_group": "C2/m", "property": "magnetic ordering temperature, exchange couplings and magnons", "method": {"name": "r²SCAN+U (U = 2.7 eV on Mo) fit to collinear orders' energies, with a classical Monte Carlo", "program": "The DFT code and UppASD 6.0.2", "known_error": "On oxides and fluorides with a U it was mostly too low, and came within a quarter of the measured ordering temperature for 7 of 9 in our first test but only 1 of 11 in a second, where it gave 0.1 to 2 times the measured one, and it was far too high for a ferromagnetic iodide."}, "notes": ["The couplings are from the energies of collinear orders, with the relaxed crystal held. 8 runs were made, in cells of up to 24 atoms. The k-meshes have 24 points.", "The Curie–Weiss temperature is much rougher than an ordering temperature, and can have the wrong sign where couplings compete.", "A coupling's neighbours are the number of such pairs that an atom of its first site has, on average.", "With the same couplings, quantum spins S would have mean-field and Curie–Weiss temperatures (S + 1)/S times as large as these classical ones.", "With a U the couplings and magnons may still be too strong. Classical spins order too low, which can hide that in the temperature.", "The values leave out spin–orbit coupling.", "The remaining notes are on the crystal's structure and ground state.", "The gap in r²SCAN+U may be too narrow, but a U on Mo or W can also open a gap in a crystal that is really a metal.", "r²SCAN+U can choose the wrong magnetic order, or give one to a crystal that really has none."], "caution": "Some of these results are doubtful; see the notes after them.", "values": {"neel_temperature_K": null, "mean_field_temperature_K": 95, "curie_weiss_temperature_K": -94, "model_keeps_the_order": true, "magnon_bandwidth_meV": 16, "fastest_magnon_speed_km_per_s": 10, "mean_spins_with_what_they_induce_μB": {"Mo": 3.0}, "chief_couplings": [{"pair": "Mo–Mo", "distance_Å": 4.17, "neighbours": 2, "spins": "opposed", "J_meV": -12.2}, {"pair": "Mo–Mo", "distance_Å": 6.69, "neighbours": 4, "spins": "half opposed", "J_meV": 0.01}]}, "structure": {"cell": {"a": 12.715, "b": 4.171, "c": 10.876, "beta": 120.93}, "sites": [["Tl", "4i", 0.1865, 0, 0.7959], ["Tl", "4i", 0.4041, 0, 0.5962], ["Mo", "2a", 0, 0, 0], ["F", "2b", 0, 0.5, 0], ["F", "4i", 0.0543, 0, 0.2128], ["F", "4i", 0.1817, 0, 0.0546], ["F", "4i", 0.2065, 0, 0.5695]], "relaxed_in": "r²SCAN+U (U = 2.7 eV on Mo)", "starting_structure": "a calculated one from the Alexandria database"}, "ground_state": {"method": "r²SCAN+U", "program": "dft", "energy_above_hull_meV_per_atom": 32, "magnetic_order": "antiferromagnetic"}, "notes_on_the_results": {"notes": ["They are fitted to E = −Σ J e·e over pairs of unit vectors, so a positive J favours parallel spins. There are 3 couplings, out to 9.6 Å, which take in those of longer bonds. Of the couplings, 1 is too small to tell from none, and taken as none. The fit has no separate term for one bond within that reach, at 8.34 Å, so its coupling is either missing or taken in by others. The fit misses the energies by 0.00 meV per spin, where those energies span 24 meV per spin.", "All of one atom's couplings add up to: Mo +24.4 meV. In such a sum each counts as positive where it favours this order. In the model, parallel spins lie 24 meV per spin above this order, with the structure held.", "In the model this order is stable against every small turn, so no spiral, canting or other order lies lower.", "In a classical Monte Carlo (UppASD) it orders at 2.9 K, against 95 K in mean field. Its couplings of over a twentieth of the strongest join the spins only into chains. The Monte Carlo's figure then rests on what little holds the order together, and on the shape of the sample that was simulated, so it isn't given as a value. Whether and where the real crystal orders would also depend on quantum fluctuations and on the anisotropy, which is left out.", "The magnons are from linear spin-wave theory without anisotropy. The long waves' speed in the slowest direction couldn't be settled."]}, "run_times": {"this_property": ["r²SCAN+U single point, 8 runs (24 atoms, 24 k-points, spin-polarised): 11 to 16 s each on 16 vCPUs (Intel Xeon), summing to 99 s.", "UppASD, classical Heisenberg Monte Carlo temperature scan with the model's ground state and spin waves (2 spins and 6 couplings per cell, supercells of some thousands of spins): 36 s on 16 vCPUs (AMD EPYC).", "Together these used 36 vCPU-minutes."]}}